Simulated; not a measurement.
{"film": "amorphous InGaZnO₄ of low density (5.24 g/cm³)", "defect": "an added H₂ molecule", "series": "H₂ molecules in amorphous InGaZnO₄ of low density (5.24 g/cm³), from site to site", "method": "Plane-wave PAW DFT in our DFT code, at the one k-point (¼, ¼, ¼) and at the film's own fixed lattice. r²SCAN found the structures, with the middle of a smooth cutoff at 330 eV in the searches and then at 540 eV. HSE06, DD-PBE0 and HISS are single points at those structures, at 510 eV. DD-PBE0 has 1/ε∞ = 0.307 of exact exchange, by the film's calculated ε∞, and HISS is a double range-separated hybrid. An even number of electrons was relaxed without spin, and then tested for a lower magnetic state in r²SCAN, but in the hybrids only at saddles with a narrow gap. \"HSE06, relaxed\" is no single point, but has each structure converged again in HSE06. At each charge DFT relaxed starting structures about the site, and for a full shell that stayed there a learned potential proposed more. The lowest form at the site was taken, which needn't be the lowest in the cell. Where hops were searched, it then settled, step by step, into any lower minimum that it reaches with its electrons kept, either over less than 0.2 eV or, if that minimum is no hop away, by a way no higher than its lowest hop. Values are for the settled form unless they say otherwise. Only intact H₂ was searched, and a split pair may lie lower. Its turning is treated as a harmonic vibration, which is crude in a wide void. A formation energy has the Fermi level at the conduction edge, counts O from ½O₂ and H from ½H₂ at rest, and has Kumagai and Oba's correction for a charge's images. A level (q/q′) is the Fermi level at which those charges tie. Levels are counted from the same method's conduction edge in the perfect cell, with its atoms at rest, so a negative one is in the gap and a positive one in the band. That edge is at Γ, from a 2×2×2 mesh. Electrons that spread over more than a quarter of the atoms are the band's, and give no value. Atoms' shares and charges, lengths and harmonic wavenumbers are r²SCAN's. A free energy adds the ideal gas and three modes for each atom that comes or goes, and no other change in the film's vibrations or edges. To see whether the glass itself had relaxed, each full shell's form was undone, with any missing O put back in the best of up to 25 holes. A form one hop away wasn't, and may include such a gain. It's the end of one of the lowest few hops, and others may end lower. In, Ga and Zn count as bonded to O within 2.65, 2.35 and 2.5 Å, and to H within 2.45, 2.2 and 2.25. A bond to O is broken or made if it passes that by 0.15 Å on both sides. Coordinates are in Å from the O, the vacant site, the H or the middle of two H.", "film's_making": "The film is modelled by 8 cubic, periodic and stoichiometric cells of 168 atoms, with no surface and no hydrogen of their own. A learned potential cooled each from a melt, at 10 K/ps from 1,900 to 700 K, in a swollen box that it then released, which left it less dense, with wider voids. r²SCAN relaxed the cells to zero pressure, though a cube keeps a shear stress of about 1 GPa, and aged them: it put a vacancy (neutral, and +2) or a proton at each O, or a hydride beside each metal atom, relaxed, undid that and relaxed again, and kept any form that was over 0.04 eV lower with no O–O or metal–metal bond. A wider search can still find lower ones. A sputtered or ALD film isn't made so, and its structure may differ.", "known_errors": "At 34 sites r²SCAN's search was repeated with twice the effort and another seed. Of their 60 forms, 49 kept their energy within 0.05 eV. Seven came out lower, by up to 0.4 eV (about 30% of r²SCAN's gap), and four higher, by up to 0.75. Forms in five compositions were relaxed again in cells eight times as large, in r²SCAN at the lower cutoff and with no new search. Some bare vacancies then gave their electrons to the band, and fell by 0.4 to 1.5 eV (30% of r²SCAN's gap or more), so the small cell can hold forms that a film wouldn't. They were all three neutral ones whose filled level lay within 0.3 eV of the conduction edge, three of 13 from there to 0.7, and seven of nine at +1 within 0.6, but none of 13 deeper forms. With electrons kept at the defect, 39 levels moved by 0.05 eV (root mean square; 4% of that gap), and 81 formation energies by 0.06, but 20 others, in which more than five atoms move over 0.5 Å, by 0.18 (15%). At the same structures, 16 r²SCAN levels differed in VASP by 0.04 eV, and 40 formation energies by 0.07 (root mean squares; 3 and 5% of the gap). From each method's conduction edge, 29 levels lay on average 0.57 eV higher in r²SCAN than in the RPA with G₀W₀'s edge, and 0.40 higher in HSE06 (19 and 14% of G₀W₀'s gap). DD-PBE0's and HISS's differed from the RPA's by 2 and 5% of it (root mean squares), though their gaps are 17% wider.", "lab_check": "We found no measured energy of H₂ in such a film, so that is unchecked. In crystalline ZnO, r²SCAN's harmonic H–H stretch was 1.4% under the one that measured lines imply.", "cell": {"atoms": "In24 Ga24 Zn24 O96", "side_Å": 13.43, "film's_density_g/cm³": 5.24}, "site": "cell 7, site 167, an O that was chosen beside its cell's widest void", "cell's_gap_eV": {"r²SCAN": 1.35, "HSE06": 2.48, "DD-PBE0": 3.72, "HISS": 3.36, "HSE06, relaxed": 2.5}, "charges": [{"charge": "0", "starting_structures": "33, of which 3 went to another place or bonding", "hydrogen_is": "H₂", "hydrogen": [{"nearest_O_Å": 2.799, "other_H_Å": 0.746, "Bader_charge_e": -0.01}, {"nearest_O_Å": 2.681, "other_H_Å": 0.746, "Bader_charge_e": 0.0}], "from_the_chosen_site_Å": 3.02, "film's_change": {"furthest_move": "Zn by 0.61 Å", "move_over_0.5_Å": "1 Zn", "bonds_broken": "2 Zn–O", "bonds_made": "1 Zn–O"}, "atoms_within_3.5_Å_xyz": "H 0.30 0.17 -0.14; H -0.30 -0.17 0.14; O -2.74 -1.28 0.02; Zn -0.27 -0.92 -2.94; O 1.64 2.53 -0.85; O -0.25 -3.32 0.15; O 0.92 0.69 -3.13; O 1.26 -1.90 -2.51; O 3.24 -0.03 -1.05; O -2.16 -0.41 -2.71", "H's_wavenumbers_cm⁻¹": [4345, 355, 261, 221, 139, 112], "formation_energy_eV": {"r²SCAN": -0.08, "HSE06": -0.01, "DD-PBE0": -0.01, "HISS": -0.02, "HSE06, relaxed": -0.01}, "a_lower_form_one_hop_away": {"hop": "from H₂ to one H on metal and a hydroxyl", "barrier_in_r²SCAN_eV": 0.58, "formation_energy_eV": {"r²SCAN": -0.33, "HSE06": -0.33, "DD-PBE0": -0.38, "HISS": -0.41, "HSE06, relaxed": -0.32}}, "to_add_for_a_free_energy_eV": {"for its H, against 0.05 bar of H₂": {"100 °C": 0.47, "250 °C": 0.64, "400 °C": 0.8}}}], "note_on_the_runs": "A run of rough relaxations has up to four, with the time of all and the steps of the longest.", "run_times": ["rough r²SCAN relaxations of a search, in our DFT code, 12 runs (168 to 170 atoms): 49 to 516 s each on 8 vCPUs (AMD EPYC).", "relaxations with a learned potential, and not DFT (170 atoms): 7 s on one shared H100.", "r²SCAN relaxation and single point, in our DFT code, 2 runs (168 to 170 atoms): 294 to 426 s each on 8 vCPUs (AMD EPYC).", "single points in HSE06, DD-PBE0, HISS, with the search for lower states, in our DFT code, 2 runs (168 to 170 atoms): 43 to 51 s each on one H200.", "HSE06 relaxation and single point, in our DFT code, 2 runs (168 to 170 atoms): 26 s each on one H200.", "r²SCAN force constants by finite differences, in our DFT code (170 atoms): 584 s on 8 vCPUs (AMD EPYC).", "the molecule H₂ in each method, in our DFT code (2 atoms): 47 s on one H200.", "r²SCAN relaxation and single point, in our DFT code (168 atoms): 15 s on one H200.", "single points in r²SCAN, HSE06, DD-PBE0, HISS, with the search for lower states, in our DFT code (168 atoms): 134 s on one H200.", "single points in HSE06, with the search for lower states, in our DFT code (168 atoms): 38 s on one H200."]}